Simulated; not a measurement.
{"formula": "Li2CeCoO4", "space_group": "I-42m", "property": "magnetic ground state among collinear orders", "method": {"name": "r²SCAN+U (U = 1 eV on Ce and 2.3 eV on Co)", "program": "dft", "known_error": "On oxides and halides with a U in our tests, it told rightly whether a magnet has a net moment or is an antiferromagnet in 158 of 184, missed measured ordered moments by 0.3 μB on average, and gave an order to 10 of 11 that really have none."}, "notes": ["The moments are spins alone, and a site's is that within a sphere whose radius is about 0.4 of its atom's shortest bond.", "In our tests on oxides, the gap in r²SCAN with a U missed measured ones by 0.5 eV on average, and was about as often too wide as too narrow."], "caution": "Some of these results are doubtful; see the notes after them.", "values": {"magnetic_order": "antiferromagnetic", "kind_of_order_is_decided_in_this_method": true, "net_moment_μB_per_formula_unit": 0.0, "site_moments_μB": {"Ce": [0.04, -0.04], "Co": [2.48, -2.48], "O": [0.03, -0.03]}, "list_of_orders": [{"order": "the ground state's order (spins opposed in all of the Co–Co pairs at 4.90 Å, none at 5.21 Å and none at 6.45 Å)", "energy_meV_per_magnetic_atom": -10.8}, {"order": "spins opposed in half of the Co–Co pairs at 4.90 Å, half at 5.21 Å and all at 6.45 Å", "energy_meV_per_magnetic_atom": -6.3}, {"order": "spins opposed in half of the Co–Co pairs at 4.90 Å, all at 5.21 Å and all at 6.45 Å", "energy_meV_per_magnetic_atom": -6.1}, {"order": "spins opposed in half of the Co–Co pairs at 4.90 Å, all at 5.21 Å and none at 6.45 Å", "energy_meV_per_magnetic_atom": -6.0}, {"order": "parallel spins", "energy_meV_per_magnetic_atom": 0}]}, "structure": {"cell": {"a": 5.212, "c": 6.451}, "sites": [["Li", "4d", 0, 0.5, 0.25], ["Ce", "2a", 0, 0, 0], ["Co", "2b", 0, 0, 0.5], ["O", "8i", 0.2327, 0.2327, 0.349]], "relaxed_in": "r²SCAN+U (U = 1 eV on Ce and 2.3 eV on Co)", "starting_structure": "a calculated one from the Alexandria database"}, "ground_state": {"method": "r²SCAN+U", "program": "dft", "energy_above_hull_meV_per_atom": 82}, "notes_on_the_results": {"notes": ["By their coarse meshes of k-points, the list's energies can be several meV off.", "The lowest calculated mixture of competing phases rests on the fitted energy of Co, with which that metal's compounds are usually off by 0.1 eV for each of its atoms, and seldom by over 0.3. Alloys and other metal-rich compounds of Co are left out in r²SCAN+U, and one of them might lower the mixture.", "Spins are opposed in all of the Co–Co pairs at 4.90 Å and in none at 5.21 Å. The spins form alternating (001) layers, 3.2 Å apart.", "This is the lowest state found from seven collinear starts. The list's distances and energies, per Co, are from rougher runs with fewer k-points, on the structure relaxed from parallel spins. With the full k-points, and relaxed only where that promised a gain, this state lies 10.7 meV per Co below parallel spins. Relaxing this order promised next to no gain, so its structure is the one to which the parallel start relaxed. The list leaves out further states, from −5.5 up.", "The electrons with a U may settle in several states, and this is the lowest that a search found in this cell."]}}